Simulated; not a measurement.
{"formula": "Li2IrO3", "space_group": "C2/m", "property": "relaxed structure and ground state", "method": {"name": "revPBE", "program": "dft", "in_general": "The crystal is relaxed with density functional theory in a plane-wave PAW code, using revPBE, a GGA functional, with spin. DFT starts from a learned potential's guess (PET-MAD or PET-OMat) where that lies near the starting structure, and from the starting structure too where the guess goes far. A few collinear magnetic orders are tried wherever a moment survives, and the relaxation keeps the starting symmetry unless such an order lowers it. All this is at 0 K, for perfectly ordered crystals, without zero-point energy, spin–orbit coupling, a Hubbard U or long-range dispersion forces."}, "values": {"volume_Å3_per_atom": 9.5, "density_g_per_cm3": 7.4, "formation_energy_eV_per_atom": -1.269, "band_gap_eV": 0.24, "least_direct_gap_eV": 0.26, "magnetic_order": "none"}, "structure": {"cell": {"a": 5.383, "b": 8.557, "c": 5.292, "beta": 110.77}, "sites": [["Li", "2a", 0, 0, 0], ["Li", "2d", 0, 0.5, 0.5], ["Li", "4g", 0, 0.3372, 0], ["Ir", "4h", 0, 0.1554, 0.5], ["O", "4i", 0.2555, 0, 0.7604], ["O", "8j", 0.2561, 0.1752, 0.283]], "relaxed_in": "revPBE", "starting_structure": "a calculated one from the Open Quantum Materials Database", "before_relaxation": {"space_group": "C2/m", "cell": {"a": 5.083, "b": 8.891, "c": 5.096, "beta": 109.39}, "sites": [["Li", "2a", 0, 0, 0], ["Li", "2d", 0, 0.5, 0.5], ["Li", "4g", 0, 0.3411, 0], ["Ir", "4h", 0, 0.1682, 0.5], ["O", "4i", 0.2366, 0, 0.7368], ["O", "8j", 0.2483, 0.1704, 0.2579]]}}, "notes_on_the_results": {"notes": ["Relaxed Li₂IrO₃: space group C2/m, 12 atoms in the primitive cell, 9.50 Å³ per atom, 7.40 g/cm³", "Neighbours: Li1 has 6 O (2 at 2.18 and 4 at 2.22 Å) [LiO₆ octahedron, angles 85 to 95°]. Li2 has 6 O (4 at 2.05 and 2 at 2.22 Å) [LiO₆ octahedron, angles 86 to 94°]. Li3 has 6 O (2 at 2.02, 2 at 2.14 and 2 at 2.32 Å) [LiO₆ octahedron, uneven bonds, angles 84 to 99°]. Ir has 6 O (2 at 2.02, 2 at 2.05 and 2 at 2.09 Å) and 1 Ir at 2.66 Å [IrO₆ octahedron, angles 80 to 99°]. O1 has 4 Li (2 at 2.02, 1 at 2.18 and 1 at 2.22 Å) and 2 Ir at 2.05 Å. O2 has 2 Ir at 2.02 and 2.09 Å and 4 Li at 2.05 to 2.32 Å. The shortest Li–Li distance is 2.79 Å and Li–Ir 2.95 Å.", "Formation energy: −1.269 eV per atom, from bcc Li (space group Im-3m), fcc Ir (space group Fm-3m) and O₂ molecules.", "Magnetism: no moments. No lower state came from starting with parallel or opposed spins.", "Band gap (revPBE): 0.24 eV, indirect, from a point near k = (0.4, 0.03, −0.57) to the zone-boundary point k = (0.5, 0.5, −0.5). The least direct gap is 0.26 eV, at the zone-boundary point k = (0.5, 0.5, −0.5). Here k is in the reciprocal axes of the conventional cell."]}, "run_times": {"this_calculation": ["revPBE single point, 15 runs: from 3 s (12 atoms, 144 k-points, light settings) to 17 s (24 atoms, 54 k-points, spin-polarised, light settings) on 4 vCPUs, summing to 1.9 min.", "revPBE single point (24 atoms, 64 k-points, spin-polarised, light settings): 4 s on 16 vCPUs (AMD EPYC).", "revPBE relaxation, 2 runs (12 atoms, 360 k-points, spin-polarised, 16 steps): 17 to 32 s each on 16 vCPUs (AMD EPYC).", "revPBE relaxation (12 atoms, 180 k-points, 2 steps): 16 s on 4 vCPUs (Intel Xeon).", "revPBE single point with band energies (12 atoms, 6×6×6 k-mesh, bands at 303 k-points): 8 s on 16 vCPUs (AMD EPYC).", "revPBE single point with band energies, 2 runs (12 atoms, 6×6×6 k-mesh): 11 s (bands at 36 k-points) and 11 s (bands at 34 k-points) on 4 vCPUs (Intel Xeon).", "Together these used 26 vCPU-minutes."]}}